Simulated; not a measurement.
{"what": "Modifying a surface, as before an etch: added O, on bare Rh(111)", "coverage": "12 O atoms in the cell, which is 16.1 per nm², or 1 for each (1×1) cell of the unreconstructed face", "series": "The coverage changes, through 1, 3, 4, 6, 9, 12 and 18 in the cell.", "method": "Plane-wave PAW DFT in our DFT code, with a smooth cutoff centred on 570 eV, a shifted 4×4 mesh, a dipole correction, and Gaussian smearing of 0.2 eV, extrapolated to zero. Slabs and gases were relaxed in r²SCAN+rVV10. RPBE and rev-vdW-DF2 are single points on the r²SCAN+rVV10 structures and lattice, and of those only rev-vdW-DF2 has dispersion. The cell keeps the untreated lattice, so a modified layer can be strained. Energies have no zero-point, thermal or spin–orbit terms, and none is a barrier. Each slab's energy had a search for lower electronic states, spin-polarised ones included. Each gas is the lowest of a few shapes, in each functional's own lowest spin, which needn't be the measured ground state.", "starting_surface": "Rh₆₀, over 74.6 Å². The slab was cut from the bulk crystal, with 5 atomic layers. The lowest 2 are held at the bulk's places.", "search": "Basin hopping with short anneals, on the learned potentials PET-MAD-XS and PET-MAD-S (1.6), which have no spin, tried 23,641 structures, with the added atoms on the surface, in its bonds and beneath it. From the lowest, 200 more were tried on another learned potential. The lowest structures on like materials, at a neighbouring coverage (after a further search) and with other added elements were also tried here, first on a learned potential. The surface's own atoms could move, but none was added or lost. A structure didn't count if a molecule had come off, if two like added atoms had bonded, if one lay among the held atoms, or if it stood over 6 Å above the starting top. DFT calculated 19 of them and relaxed 2, with PET-MAD-S choosing the optimiser's steps. The lowest in this cell needn't be the real surface's form, nor one that it can reach.", "known_errors": "This kind's check against measurements passed for structures, and missed for energies and levels. In r²SCAN+rVV10, 25 bond lengths of adatoms on metals, Si and Ge were off by a mean 1.3% (0.03 Å), and the commonest site was right in all 30 layers, though for I on Ni(100) the lowest structure was a rebuilt one, and not the measured overlayer. It overbound H, O, Cl and I on metals by a mean 12% of the bond to the free atom (0.41 eV in 14 cases, against a mark of 8%), and by 28% in the four with a halogen. On those 14, rev-vdW-DF2 erred by 12% and RPBE by 5%. They take the lowest calculated coverage, which can be below the measured one. In r²SCAN+rVV10, eight changes of a work function, ionisation energy or electron affinity were off by a mean 38% (0.51 eV, against a mark of 25%), and 11 of 12 measured signs were right. The largest error was 87% (2.6 eV), for O on diamond, where the search found a rebuilt layer that the real surface needn't have. Against nine measured enthalpies of reactions among main-group gases, the bare electronic energies were off by a mean 2% (0.16 eV) in r²SCAN+rVV10, 8% in RPBE, 5% in rev-vdW-DF2 and 2% in HSE06. Against four of tungsten's fluorides, which also lack spin–orbit coupling, r²SCAN+rVV10 overbound by a mean 7% (0.9 eV). Removal energies haven't been checked against measurements, and aren't etch rates. They can jump by several eV between coverages, with how well the hole heals. Of about 1,600 whose remaining atoms another calculation also reached, a fifth were over 10% lower with the rest in its lowest known form. RPBE's removal energies can be far below the others'. In one test each on Si, TiN and HfO₂, relaxing the slabs in RPBE at its own volume raised them by 1, 5 and 19% (up to 0.65 eV), which closed under a fifth of that difference. A second search, twice as hard and from another seed, ended over 0.05 eV a cell above or below the first in 3 of 78 plain overlayers, and in 33 of 76 rebuilt layers. Those 33 differed by a median 3% of the mean reaction energy (0.04 eV), and four by over 10%. On the same structures and one k-point, VASP differed from our DFT code by a mean 0.7% in both 173 reaction energies (0.01 eV) and 100 removal energies (0.03 eV).", "doubts": ["Some of these results are doubtful; see the notes after them."], "lowest_structure_in_r²SCAN+rVV10": "The added atoms lie on the surface, and break none of its back bonds.", "reaction_energies_eV (negative is downhill)": [{"reaction": "1/2 O₂(g) → O(surface)", "mean_from_the_starting_surface": {"r²SCAN+rVV10": -1.51, "RPBE": -0.78, "rev-vdW-DF2": -1.35}, "methods_on_its_sign": "they agree", "mean_from_9_to_12_in_the_cell": {"r²SCAN+rVV10": -0.74, "RPBE": 0.25, "rev-vdW-DF2": -0.47}}, {"reaction": "O(g) → O(surface)", "mean_from_the_starting_surface": {"r²SCAN+rVV10": -4.34, "RPBE": -3.67, "rev-vdW-DF2": -4.43}, "methods_on_its_sign": "they agree"}, {"reaction": "H₂O(g) → O(surface) + H₂(g)", "mean_from_the_starting_surface": {"r²SCAN+rVV10": 0.98, "RPBE": 1.59, "rev-vdW-DF2": 1.08}, "methods_on_its_sign": "they agree"}], "taking_off_an_atom": {"about": "The energy to take one atom of the surface into the gas, alone or with ligands from within 5 Å. PET-MAD-S ranked up to 12 unlike atoms that have enough within that reach, mostly with only their own and the nearest others, and DFT relaxed what the easiest of those left behind. That had no further search, so each value is an upper bound on its reaction's energy in this cell. A lone atom was taken from a modified site. Bonds and moves are net changes, since a like atom can drop into the hole. Only these products were tried.", "from_this_surface": [{"leaves_as": "Rh(g)", "its_unpaired_electrons_in_r²SCAN+rVV10": 3, "energy_eV": {"r²SCAN+rVV10": 7.33, "RPBE": 5.48, "rev-vdW-DF2": 7.07}, "methods_on_the_sign": "they agree", "bonds_cut": {"Rh–Rh": 9, "Rh–O": 3}, "atoms_tried": 1, "largest_move_of_the_rest_Å": 0.18, "doubts": ["Some of these results are doubtful; see the notes after them."], "notes_on_the_results": {"doubts": ["It's magnetic in r²SCAN+rVV10 (6.5 μB over all atoms) but hardly or not at all in RPBE, so that may be r²SCAN's known excess of magnetism.", "In r²SCAN+rVV10 the program warned of: unconfirmed state.", "In RPBE the program warned of: unconfirmed state.", "In rev-vdW-DF2 the program warned of: unconfirmed state."]}}, {"leaves_as": "RhO₂(g)", "its_unpaired_electrons_in_r²SCAN+rVV10": 1, "energy_eV": {"r²SCAN+rVV10": 5.0, "RPBE": 1.44, "rev-vdW-DF2": 3.69}, "methods_on_the_sign": "they agree", "bonds_cut": {"Rh–Rh": 9, "Rh–O": 5}, "its_ligands": "It had 2 of its 2 ligands already.", "atoms_tried": 1, "largest_move_of_the_rest_Å": 0.46, "doubts": ["Some of these results are doubtful; see the notes after them."], "notes_on_the_results": {"doubts": ["It's magnetic in r²SCAN+rVV10 (7.4 μB over all atoms) but hardly or not at all in RPBE, so that may be r²SCAN's known excess of magnetism.", "In r²SCAN+rVV10 the program warned of: unconfirmed state.", "In RPBE the program warned of: unconfirmed state.", "In rev-vdW-DF2 the program warned of: unconfirmed state."]}}], "from_the_starting_surface": [{"leaves_as": "Rh(g)", "its_unpaired_electrons_in_r²SCAN+rVV10": 3, "energy_eV": {"r²SCAN+rVV10": 7.18, "RPBE": 6.11, "rev-vdW-DF2": 7.41}, "methods_on_the_sign": "they agree", "bonds_cut": {"Rh–Rh": 9}, "atoms_tried": 1, "largest_move_of_the_rest_Å": 0.04, "doubts": ["Some of these results are doubtful; see the notes after them."], "notes_on_the_results": {"doubts": ["It's magnetic in r²SCAN+rVV10 (10.7 μB over all atoms) but hardly or not at all in RPBE, so that may be r²SCAN's known excess of magnetism.", "In r²SCAN+rVV10 the program warned of: unconfirmed state.", "In RPBE the program warned of: unconfirmed state.", "In rev-vdW-DF2 the program warned of: unconfirmed state."]}}]}, "the_modified_layer": {"about": "All in r²SCAN+rVV10, as means over each group. For the surface's own atoms, two numbers are the values before and after the modification. Bonds are judged by distance. A back bond joins two of the starting surface's atoms, other than H and terminal groups, and counts as broken once it's 25% longer or another atom has gone into it. ICOHP (more negative for a stronger covalent bond, and not a bond energy) and the bond order ICOBI come from our DFT code's own, still provisional projection, and compare only between bonds of the same elements. Bader's charges are left out where their basins are in doubt. Löwdin's depend on the projection, and show only trends.", "added_atoms": [{"atoms": "12 O, bonded to 3 Rh, in an fcc hollow", "height_over_those_Å": 1.16, "Bader_charge_e": -0.69, "Löwdin_charge_e": -0.54, "O–Rh": {"length_Å": 1.932, "ICOHP_eV": -3.45, "ICOBI": 0.47}}], "lowest_and_highest_added_atom_over_the_starting_top_Å": [1.29, 1.29], "mean_distance_to_the_nearest_like_added_atom_Å": {"O": 2.68}, "the_surface's_atoms": [{"atoms": "12 Rh, bonded to 3 O of the added atoms", "rise_Å": 0.14, "Bader_charge_e": [-0.05, 0.74], "change_of_Löwdin_charge_e": 0.64, "size_of_the_Hirshfeld_moment_μB": [0.26, 0.02], "back_bonds_an_atom": {"before": 9.0, "kept": 9.0}, "kept_back_bonds": {"to": "Rh", "length_Å": [2.668, 2.709], "ICOHP_eV": [-1.27, -0.89], "ICOBI": [0.255, 0.182]}}], "broken_back_bonds_in_the_cell": 0, "the_cell's_net_and_summed_absolute_moments_μB": {"before": [8.81, 10.3], "after": [2.57, 5.8], "note": "4.2 of that last sum lies on the held atoms at the slab's back, and not in the modified layer."}}, "levels_eV": {"work_function_before_and_after": {"r²SCAN+rVV10": [5.24, 6.7], "RPBE": [4.99, 6.17], "rev-vdW-DF2": [5.44, 6.61]}, "its_change": {"r²SCAN+rVV10": 1.46, "RPBE": 1.18, "rev-vdW-DF2": 1.17}}, "other_structures": {"others_that_r²SCAN+rVV10_relaxed_to_within_0.01_to_0.2_eV_a_cell": 0, "some_with_other_sites_or_bonds (which needn't be the next lowest)": [{"r²SCAN+rVV10_energy_above_this_one_eV_a_cell": 1.13, "added_atoms": "9 O bonded to 3 Rh; 2 O bonded to 2 Rh; 1 O bonded to 4 Rh, with at least one of those over 0.6 Å above it. Broken bonds of the surface's own: 31. New ones: 11."}]}, "structure": {"about": "Relaxed in r²SCAN+rVV10, in Cartesian Å, and without its 36 deepest atoms.", "cell": [[9.279, 0.0, 0.0], [-4.639, 8.036, 0.0], [0.0, 0.0, 28.0]], "added": ["O 6.96 1.34 11.99", "O 4.64 8.04 11.99", "O 6.96 4.02 11.99", "O 0.00 2.68 11.99", "O -2.32 6.70 11.99", "O 2.32 1.34 11.99", "O 0.00 8.04 11.99", "O 2.32 4.02 11.99", "O 4.64 2.68 11.99", "O 2.32 6.70 11.99", "O 4.64 5.36 11.99", "O 0.00 5.36 11.99"], "others": ["Rh 6.19 5.36 10.84", "Rh -3.09 8.04 10.84", "Rh -0.77 4.02 10.84", "Rh 1.55 2.68 10.84", "Rh 1.55 5.36 10.84", "Rh 3.87 1.34 10.84", "Rh 3.87 4.02 10.84", "Rh 6.19 2.68 10.84", "Rh 3.87 6.70 10.84", "Rh 8.51 1.34 10.84", "Rh -0.77 6.70 10.84", "Rh 1.55 8.04 10.84", "Rh 5.41 6.70 8.54", "Rh 7.73 2.68 8.54", "Rh 0.77 1.34 8.54", "Rh -1.55 5.36 8.54", "Rh 0.77 4.02 8.54", "Rh -1.55 8.04 8.54", "Rh 0.77 6.70 8.54", "Rh 3.09 2.68 8.54", "Rh 5.41 1.34 8.54", "Rh 3.09 5.36 8.54", "Rh 5.41 4.02 8.54", "Rh 3.09 8.04 8.54"]}, "notes_on_the_results": {"doubts": ["It's magnetic in r²SCAN+rVV10 (5.8 μB over all atoms) but hardly or not at all in RPBE, so that may be r²SCAN's known excess of magnetism.", "Of the starting surface: It's magnetic in r²SCAN+rVV10 (10.3 μB over all atoms) but hardly or not at all in RPBE, so that may be r²SCAN's known excess of magnetism."]}, "run_times": ["r²SCAN+rVV10 relaxation of the starting surface in our DFT code, with other functionals' single points (60 atoms): 2,460 s on 16 vCPUs (AMD EPYC).", "r²SCAN+rVV10 relaxations of a gas in our DFT code, with other functionals' single points, 6 runs (1 to 3 atoms): 29 to 2,638 s each on 8 vCPUs (AMD EPYC).", "relaxations with the treatment undone, on the learned potential PET-MAD-S (1.6): 14 s on 32 vCPUs (AMD EPYC).", "r²SCAN+rVV10 relaxations of the surfaces that products leave behind, in our DFT code, with other functionals' single points, 2 runs (59 to 71 atoms): 1,596 to 5,057 s each on 32 vCPUs (AMD EPYC).", "basin hopping on the learned potentials PET-MAD-XS and PET-MAD-S (1.6), 3 runs (72 atoms): 1,480 to 2,396 s each on 16 vCPUs (AMD EPYC, Intel Xeon).", "random changes to structures, with no calculation: 6 s on 4 vCPUs (AMD EPYC).", "relaxations with a learned potential, and not DFT, 3 runs (72 atoms): 1 to 20 s each on one shared H100.", "r²SCAN+rVV10 relaxations of a coverage's candidates in our DFT code, with other functionals' single points (72 atoms): 9,571 s on 32 vCPUs (AMD EPYC)."]}